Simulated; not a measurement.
{"formula": "SiAsCl", "space_group": "R3m", "property": "refractive index and optical absorption", "method": {"name": "r²SCAN+rVV10 by independent particles, moved to HSE06's gap, without excitons, local fields, phonons or spin–orbit coupling", "program": "dft", "known_error": "In our tests on 54 crystals with direct gaps over 1.2 eV, it missed the refractive index measured below the gap by 3% on average, while Abbe numbers were about a quarter too high, and absorption near the edge was often only half the measured."}, "notes": ["Local fields would lower the index and the absorption most for light polarised perpendicular to its layers. In our tests on four layered semiconductors, that index less the one within the layers was 0.2 to 0.6 too high, so a large birefringence may be half the real one, and a small one many times too small or of the wrong sign.", "The onsets share the error of HSE06's gap. In our tests on 150 semiconductors to which it gave 1 to 4 eV, HSE06 missed the measured gap by 0.3 eV on average, and was up to about 1 eV too narrow in ionic ones.", "Coordinates of k are in the reciprocal axes of the conventional cell.", "The remaining notes are on the crystal's structure and ground state.", "The gap in r²SCAN+rVV10 is typically 20 to 30% too narrow, by our tests."], "caution": "Some of these results are doubtful; see the notes after them.", "structure": {"cell": {"a": 3.67, "c": 18.979}, "sites": [["Si", "3a", 0, 0, 0], ["As", "3a", 0, 0, 0.3888], ["Cl", "3a", 0, 0, 0.8919]], "relaxed_in": "r²SCAN+rVV10", "starting_structure": "a calculated one from the Alexandria database"}, "values": {"refractive_index_at_long_wavelengths": 2.44, "electronic_permittivity": 5.97, "refractive_index_at_589_nm": 2.61, "refractive_index_at_589_nm_by_polarisation": {"across c": 2.75, "along c": 2.29}, "birefringence_at_long_wavelengths": 0.34, "birefringence_at_589_nm": 0.465, "abbe_number": 11, "onset_of_direct_absorption_at_1_per_μm_eV": 3.28, "onset_above_band_gap_eV": 0.61, "onset_of_direct_absorption_at_10_per_μm_eV": 3.72, "direct_absorption_at_589_nm_per_μm": 0, "efficiency_of_an_ideal_solar_cell_0.5_μm_thick_by_direct_absorption_percent": 1.8}, "ground_state": {"method": "r²SCAN+rVV10", "program": "dft", "energy_above_hull_meV_per_atom": 39, "magnetic_order": "none"}, "notes_on_the_results": {"notes": ["Every transition is moved up by 0.49 eV, which makes the least direct gap 3.23 eV, as in HSE06. The band gap in HSE06 is 2.67 eV, and without phonons nothing is absorbed between the two.", "The transition across r²SCAN+rVV10's least direct gap, at the zone-boundary point k = (0, 0.5, 1), is weak: its Kane energy 2|p|²/m is 0.81 eV, as a mean over polarisations (0.90 across c and 0.63 along c). The first transition at that point whose mean Kane energy is 1 eV or more lies 0.50 eV higher.", "The polarisations' onsets lie close together: their spread, from where one reaches 1 per μm to where all do, is 0.02 eV.", "Up to 10 eV, the mean ε₂, smoothed by 0.1 eV, has peaks of 17 at 4.5 eV, 7.3 at 5.9 eV and 8.4 at 8.3 eV.", "Sunlight (AM1.5G) offers 4.3 mA/cm² above the band gap of 2.67 eV, of which a film 500 nm thick on a mirror, with no reflection at its front, absorbs 0.8 by direct transitions. With only the radiative loss of a perfect absorber with that gap, a film's efficiency would be 1.8%. With so indirect a gap a real film also absorbs with a phonon's help, as silicon does, and could be far more efficient.", "Spin–orbit coupling, which is left out, narrows the band gap by 0.08 eV, and may move the onsets by as much.", "The remaining notes are on the crystal's structure and ground state.", "The crystal's relaxation began in space group Cm with 3 atoms in the primitive cell, and ended within 0.03 Å of the higher symmetry of space group R3m."]}, "run_times": {"this_property": ["HSE06 single point with band energies (3 atoms, 108 k-points, bands at 9 k-points): 13 s on 16 vCPUs (Intel Xeon).", "r²SCAN+rVV10 single point with independent-particle optics (3 atoms, 256 k-points, 28 bands, k·p interpolation between the k-points): 29 s on 4 vCPUs (Intel Xeon).", "r²SCAN+rVV10 single point with independent-particle optics (3 atoms, 256 k-points, 1 k-point for the optics, 7 empty bands): 21 s on 4 vCPUs (Intel Xeon).", "Together these used 6.8 vCPU-minutes."]}}